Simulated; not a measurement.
{"formula": "Mg2ZnF6", "space_group": "P-3m1", "property": "Bader charges", "method": {"name": "r²SCAN, with Bader's analysis of the density", "program": "our DFT code", "known_error": "In our tests on over 100 crystals, our DFT code's and VASP's mean charges of an element differed by 0.01 e in the median, and by about 0.3 e at most, in perchlorates, where our DFT code's match a calculation with all the electrons."}, "notes": ["A Bader charge is not an oxidation state: in a salt it's usually smaller, and in an alloy it also counts how the atoms share the space.", "Our own script averages the atoms' charges, and gives any maximum of the density on a bond between two like atoms of a non-metal or metalloid to those atoms.", "The remaining notes are on the crystal's structure and ground state.", "The gap of a halide in r²SCAN is typically 25 to 35% too narrow, by our tests."], "structure": {"cell": {"a": 8.958, "c": 4.358}, "sites": [["Mg", "6g", 0.3389, 0, 0], ["Zn", "1a", 0, 0, 0], ["Zn", "2d", "1/3", "2/3", 0.4975], ["F", "6i", 0.1155, 0.8845, 0.7831], ["F", "6i", 0.2225, 0.7775, 0.2415], ["F", "6i", 0.4454, 0.5546, 0.7607]], "relaxed_in": "r²SCAN", "starting_structure": "a calculated one from the Alexandria database"}, "values": {"mean_charges_e": {"Mg": 1.79, "Zn": 1.53, "F": -0.85}, "mean_basin_volumes_Å3": {"Mg": 4.5, "Zn": 8.9, "F": 13.9}}, "ground_state": {"method": "r²SCAN", "program": "our DFT code", "energy_above_hull_meV_per_atom": 72, "magnetic_order": "none"}, "run_times": {"this_property": ["Our DFT code, r²SCAN single point with Bader charges (27 atoms, 180 k-points): 9 s on 16 vCPUs (AMD EPYC)."]}}